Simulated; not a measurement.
{"formula": "AgCu3Ni4O12", "space_group": "Im-3", "property": "magnetic ground state among collinear orders", "method": {"name": "r²SCAN+U (U = 3 eV on Cu and 2.4 eV on Ni)", "program": "dft", "known_error": "On oxides and halides with a U in our tests, it told rightly whether a magnet has a net moment or is an antiferromagnet in 158 of 184, missed measured ordered moments by 0.3 μB on average, and gave an order to 10 of 11 that really have none. Its competing phases and elements may have used any of our builds. Put on one zero, their energies agreed within 0.13 meV per atom in nine of ten, but about one magnetic run in fifty ended in another state."}, "notes": ["The moments are spins alone, and a site's is that within a sphere whose radius is about 0.4 of its atom's shortest bond.", "The polarisation is averaged over about 0.1 eV."], "caution": "Some of these results are doubtful; see the notes after them.", "values": {"magnetic_order": "ferrimagnetic", "kind_of_order_is_decided_in_this_method": true, "net_moment_μB_per_formula_unit": 2.0, "magnetisation_T": 0.13, "site_moments_μB": {"Ag": -0.3, "Cu": 0.1, "Ni": 1.1, "O": -0.2}, "spin_polarisation_at_fermi_level_percent": 100, "whole_band_gap_of_the_insulating_spin_eV": 1.14, "list_of_orders": [{"order": "parallel spins on Ni with Ag opposed", "energy_meV_per_magnetic_atom": 0}, {"order": "spins opposed in 1/3 of the Ni–Ni pairs at 3.59 Å and half at 5.08 Å", "energy_meV_per_magnetic_atom": 89}, {"order": "spins opposed in 1/3 of the Ni–Ni pairs at 3.59 Å and 2/3 at 5.08 Å", "energy_meV_per_magnetic_atom": 122}, {"order": "spins opposed in half of the Ni–Ni pairs at 3.59 Å and half at 5.08 Å", "energy_meV_per_magnetic_atom": 151}, {"order": "spins opposed in all of the Ni–Ni pairs at 3.59 Å and none at 5.08 Å (0.9 μB on Ni)", "energy_meV_per_magnetic_atom": 339}]}, "structure": {"cell": {"a": 7.187}, "sites": [["Ag", "2a", 0, 0, 0], ["Cu", "6b", 0, 0.5, 0.5], ["Ni", "8c", 0.25, 0.25, 0.25], ["O", "24g", 0, 0.1752, 0.313]], "relaxed_in": "r²SCAN+U (U = 3 eV on Cu and 2.4 eV on Ni)", "starting_structure": "a calculated one from the Open Quantum Materials Database"}, "ground_state": {"method": "r²SCAN+U", "program": "dft", "energy_above_hull_meV_per_atom": 134}, "notes_on_the_results": {"notes": ["By their coarse meshes of k-points, the list's energies can be several meV off.", "This is the lowest state found from 22 collinear starts. The list's distances and energies, per Ni, are from rougher runs with fewer k-points, on the structure relaxed from parallel spins. With the two compared states relaxed and with the full k-points, the best other state whose large spins aren't parallel lies 69 meV per Ni higher. The list leaves out further states, from +234 up.", "The electrons with a U may settle in several states, and this is the lowest that a search found in this cell. A run that starts from free atoms' orbitals, with high parallel spins, ends instead in another metallic state. That lies 9 meV per atom above the lowest state that a search of the orbitals finds, with both on a starting guess that a learned potential had relaxed and DFT hadn't.", "It is a half-metal, with its gap in the minority spin.", "The crystal comes out as a metal with its U, which suits insulators: a U favours moments, and an order of charges or orbitals that would open a gap can be missed."]}}